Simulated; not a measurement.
{"material": "amorphous SiO₂/largely crystalline HfO₂ with an oxide layer of V, at 10.9×10¹⁴ cations/cm²", "family": "thinner and thicker dipole layers between amorphous silica and largely crystalline hafnia", "design": {"dopant": "V", "codopant": null, "share": 50, "cations": 12}, "added_cations_1e14_per_cm2": {"V": 10.88}, "method": "Learned potentials made this structure. NEP89 quenched the two films, and PET-MAD relaxed them, and then, with every mass set to 25 u, melted the middle of the stack at 5000 K, held it at 3200 K for 4.5 ps, cooled it to 1400 K in 9 ps and then to 100 K, and relaxed it. r²SCAN at 500 eV (PAW, Γ point, dipole correction) then relaxed it for up to 12 steps, towards 0.12 eV/Å. Atoms tagged 0 stayed where the potentials put them, and those tagged 2 moved as one body. The undoped stacks' and crystalline oxides' values were calculated beforehand in the DFT code, with the same PAW files. A threshold shift is the vacuum step of a blank, which is the same stack with a layer of HfO₂, less this stack's. Each film's order is measured by the strongest Bragg peak of its outermost 12 cations, which is 1 in a perfect crystal. With only that many atoms, even a glass has a sizeable peak by chance. They are mostly atoms that are held during the melt, so either film can be less ordered nearer the layer. A cell counts only if a chain of bonds to oxygen joins the silica to the hafnia. By our own rule, a bond is within 1.25 times the sum of two covalent radii, or 3.1 Å for Ag, Cd, Hg, Tl, Pb, Bi and Po. This test wasn't applied to the blank's cells, or to those of the check against measurements. The blank's layer has as many cations as this one. What HSE06 adds to the blank is taken from a blank with eight.", "check_against_measurements": "At this dose the method failed its check. With La, Al and Y, mean shifts from the blank were 0.37 V off, where predicting no shift gives 0.29, though the three came out in the measured order. From the stack with no layer, which wasn't the check's zero, they were 0.20 V off. The measured values were interpolated or scaled from other doses, and the other elements and quantities are unchecked at this one. No measured shift was compared for V.", "limits": "There is no silicon channel, gate metal or fixed charge, and the layer was put at the interface by hand. The potentials have no explicit long-range electrostatics. PET-MAD's energies favour large dipoles more than r²SCAN's do, so it probably exaggerates differences between layers. The slab's free faces can set its gap. The melt's height is fixed by an assumed volume for each oxide, which the added thickness mostly repeats.", "zero_of_the_shifts": "The blank only adds HfO₂ to HfO₂, which should shift nothing, yet its vacuum step lies 0.41 ± 0.05 V from that of the stack with no layer, for an unknown cause. So the zero of these shifts is unsure by about that much, and those from the blank were mostly more negative than the measured ones.", "threshold_shift_of_all_cells_V": {"mean": -0.652, "standard_error": 0.079, "cells": 111, "mean_from_the_stack_with_no_layer": -0.259}, "r2SCAN": {"vacuum_step_hafnia_less_silica_eV": -0.241, "slab_gap_eV": 0.775, "highest_filled_state_shares": {"Si": 0.0, "O": 0.95, "Hf": 0.05, "V": 0.0}, "lowest_empty_state_shares": {"Si": 0.02, "O": 0.26, "Hf": 0.0, "V": 0.72}, "threshold_shift_V": -1.834, "largest_force_left_eV_per_angstrom": 0.116, "dopants": {"V": {"effective_coordination_number": 3.89, "oxygen_bond_angstrom": 1.723, "share_of_its_oxygens_on_Si": 0.3, "share_of_its_oxygens_on_Hf": 0.45}}, "strongest_Bragg_peak_of_the_outermost": {"Hf": 1.0, "Si": 0.5}, "fewest_bonds_to_cut_to_part_the_films": 7, "Si_O_Si_bridges": 41, "oxygens_on_one_Si": 14, "O_O_bonds": 0}, "structure_from_the_learned_potentials": {"cell_angstrom": [10.5, 10.5, 32.0], "elements": "Si Si Si O O Si O Si O O O O O Si O Si O Si O O O Si O O Si O O O O O Si Si Si O Si Si O Si O O O O Si O Si O O O O O Si Si O O O Si Si O O O Si O O Si O O O O O O O O Hf O O O Hf O O O O O O O O O O O Hf Hf O O O O Hf O Hf Hf Hf Hf Hf O O O O Hf O Hf O Hf Hf O O O O Hf O O Hf O Hf Hf Hf O O Hf Hf O Hf Hf O O O O Hf O O O O O O O O O O V V V O O O V V O O V O O O O V O O O V O O O O O O O O O O V O V O O O O O V O V", "tags": "100000100111101010100010000011111100110000011010001111111110111101101000122212212212222111111221112121211212122211211122211221112212212111221221111111111111111111111111111111111111111111", "positions_angstrom": [[6.127, 3.371, 12.499], [4.351, 6.326, 9.007], [2.448, 8.462, 8.158], [2.838, 4.144, 6.318], [7.627, 9.33, 5.46], [5.653, 1.527, 7.907], [5.217, 0.653, 9.191], [7.677, 0.293, 6.154], [6.146, 0.677, 6.588], [0.808, 5.088, 12.501], [8.093, 6.808, 12.697], [4.299, 6.479, 10.672], [3.249, 9.132, 13.239], [7.079, 5.138, 6.26], [7.38, 9.574, 11.462], [1.261, 4.443, 6.568], [2.936, 3.028, 9.716], [0.442, 7.311, 6.508], [5.807, 10.395, 13.441], [1.574, 8.473, 6.774], [0.241, 3.421, 5.766], [9.214, 2.897, 6.083], [8.945, 4.502, 11.58], [8.537, 1.519, 5.424], [8.112, 7.9, 6.09], [5.745, 7.101, 8.848], [7.882, 7.853, 7.711], [10.353, 6.924, 7.959], [0.478, 3.335, 10.511], [9.673, 0.055, 12.054], [10.431, 7.768, 9.414], [8.782, 10.115, 10.789], [7.854, 5.667, 11.58], [2.121, 5.4, 10.263], [7.291, 6.694, 8.7], [4.309, 4.074, 6.996], [7.524, 0.656, 22.283], [6.7, 9.16, 12.894], [3.362, 9.729, 8.506], [4.557, 2.524, 7.309], [8.149, 4.062, 5.699], [8.451, 0.153, 7.572], [8.473, 1.536, 8.441], [9.38, 8.932, 9.843], [4.009, 10.344, 9.85], [7.405, 5.312, 7.852], [1.389, 8.473, 9.376], [3.285, 7.091, 8.072], [7.002, 2.208, 8.51], [9.685, 7.836, 5.656], [5.088, 0.372, 14.809], [10.366, 3.872, 11.911], [7.876, 6.454, 10.159], [5.19, 2.64, 11.358], [10.207, 2.657, 12.928], [10.094, 1.078, 13.212], [3.591, 2.427, 11.095], [8.779, 1.004, 9.937], [1.118, 0.61, 13.485], [4.376, 4.826, 8.431], [1.311, 6.21, 11.418], [6.501, 4.821, 11.856], [2.856, 3.13, 12.376], [1.638, 4.001, 9.604], [0.984, 4.418, 8.187], [3.277, 0.833, 10.901], [4.314, 9.024, 10.757], [9.368, 2.627, 7.681], [3.597, 5.74, 13.307], [7.318, 6.586, 5.526], [1.026, 5.926, 5.93], [5.529, 4.662, 6.071], [0.532, 6.381, 22.237], [3.791, 6.39, 24.754], [6.278, 1.144, 26.513], [3.791, 9.89, 24.756], [6.732, 2.586, 22.497], [6.321, 6.39, 24.556], [1.074, 6.386, 24.577], [8.054, 8.014, 19.15], [6.277, 4.641, 26.51], [3.479, 1.136, 26.574], [5.196, 1.218, 22.954], [8.718, 8.138, 26.576], [1.033, 4.637, 26.533], [6.278, 8.146, 26.506], [9.048, 2.883, 24.762], [1.696, 0.168, 19.44], [5.84, 9.843, 22.372], [4.426, 6.221, 22.032], [7.589, 8.53, 22.647], [10.196, 9.977, 17.488], [0.445, 5.388, 20.248], [6.32, 9.897, 24.552], [2.33, 6.387, 26.157], [2.432, 5.945, 21.652], [0.828, 8.174, 16.949], [9.31, 6.304, 19.393], [10.165, 1.135, 25.056], [8.657, 10.044, 16.044], [7.571, 9.888, 26.141], [1.222, 2.965, 21.119], [1.075, 9.888, 24.576], [4.283, 0.183, 18.322], [10.065, 1.106, 22.913], [2.33, 2.886, 26.156], [7.431, 0.453, 19.152], [10.162, 4.635, 25.059], [6.13, 9.272, 20.433], [7.571, 6.388, 26.143], [2.33, 9.887, 26.157], [9.047, 9.886, 24.76], [10.381, 8.212, 22.917], [4.308, 5.109, 20.028], [6.322, 2.886, 24.554], [7.921, 2.233, 18.821], [7.792, 4.313, 22.754], [10.023, 1.772, 18.816], [7.57, 2.884, 26.143], [3.478, 8.137, 26.573], [4.909, 4.64, 25.037], [10.052, 2.916, 22.056], [7.558, 6.313, 22.656], [1.075, 2.881, 24.574], [3.793, 2.888, 24.758], [9.127, 9.823, 22.395], [2.262, 4.34, 20.153], [2.866, 3.988, 15.33], [4.908, 8.141, 25.035], [4.91, 1.14, 25.036], [4.792, 8.094, 22.884], [1.034, 8.139, 26.534], [8.717, 4.634, 26.574], [9.244, 5.359, 17.524], [10.164, 8.137, 25.059], [8.594, 2.65, 20.748], [4.772, 9.58, 15.787], [4.94, 4.634, 22.966], [1.034, 1.139, 26.534], [8.72, 1.134, 26.575], [6.146, 3.331, 18.263], [9.048, 6.387, 24.764], [3.477, 4.639, 26.572], [6.239, 6.374, 21.274], [5.106, 3.655, 13.765], [3.351, 0.793, 19.754], [4.037, 7.734, 11.858], [7.602, 2.289, 15.115], [3.963, 0.008, 21.044], [7.607, 3.8, 15.539], [9.121, 6.583, 21.408], [5.952, 4.38, 19.588], [10.123, 5.226, 16.103], [1.733, 9.423, 15.493], [9.759, 10.031, 20.453], [0.015, 0.216, 19.086], [10.42, 7.922, 13.279], [9.08, 0.954, 14.493], [5.611, 7.916, 12.702], [2.816, 8.392, 17.59], [2.413, 10.195, 14.176], [7.287, 2.505, 13.219], [9.298, 5.798, 14.71], [2.142, 1.832, 16.945], [6.906, 9.179, 18.927], [6.006, 3.126, 20.734], [3.612, 0.976, 14.528], [7.175, 9.544, 17.094], [2.057, 4.248, 18.149], [0.96, 6.253, 16.244], [2.263, 7.4, 11.917], [5.387, 8.209, 18.226], [6.035, 1.497, 15.471], [9.6, 8.242, 15.74], [0.219, 3.583, 16.023], [9.103, 7.487, 14.018], [10.385, 4.703, 22.977], [3.477, 4.186, 13.705], [3.406, 2.44, 19.879], [0.154, 7.58, 18.661], [8.283, 1.601, 16.744], [7.822, 8.948, 14.107], [10.476, 6.746, 10.669], [1.887, 3.373, 16.683], [7.534, 5.038, 19.488], [4.28, 9.193, 17.44]]}, "structure_after_r2SCAN": {"cell_angstrom": [10.5, 10.5, 32.0], "elements": "Si Si Si O O Si O Si O O O O O Si O Si O Si O O O Si O O Si O O O O O Si Si Si O Si Si O Si O O O O Si O Si O O O O O Si Si O O O Si Si O O O Si O O Si O O O O O O O O Hf O O O Hf O O O O O O O O O O O Hf Hf O O O O Hf O Hf Hf Hf Hf Hf O O O O Hf O Hf O Hf Hf O O O O Hf O O Hf O Hf Hf Hf O O Hf Hf O Hf Hf O O O O Hf O O O O O O O O O O V V V O O O V V O O V O O O O V O O O V O O O O O O O O O O V O V O O O O O V O V", "tags": "100000100111101010100010000011111100110000011010001111111110111101101000122212212212222111111221112121211212122211211122211221112212212111221221111111111111111111111111111111111111111111", "positions_angstrom": [[6.166, 3.259, 12.475], [4.351, 6.326, 9.007], [2.448, 8.462, 8.158], [2.838, 4.144, 6.318], [7.627, 9.33, 5.46], [5.653, 1.527, 7.907], [5.232, 0.633, 9.179], [7.677, 0.293, 6.154], [6.146, 0.677, 6.588], [0.816, 5.017, 12.466], [8.035, 6.715, 12.678], [4.296, 6.454, 10.661], [3.296, 9.07, 13.125], [7.079, 5.138, 6.26], [7.417, 9.511, 11.435], [1.261, 4.443, 6.568], [2.956, 2.98, 9.686], [0.442, 7.311, 6.508], [5.851, 10.33, 13.385], [1.574, 8.473, 6.774], [0.241, 3.421, 5.766], [9.214, 2.897, 6.083], [8.964, 4.448, 11.512], [8.537, 1.519, 5.424], [8.112, 7.9, 6.09], [5.745, 7.101, 8.848], [7.882, 7.853, 7.711], [10.353, 6.924, 7.959], [0.5, 3.263, 10.479], [9.74, -0.009, 12.0], [10.449, 7.748, 9.414], [8.802, 10.081, 10.762], [7.846, 5.588, 11.544], [2.128, 5.345, 10.252], [7.291, 6.694, 8.7], [4.309, 4.074, 6.996], [7.748, 0.183, 22.194], [6.737, 9.082, 12.86], [3.362, 9.729, 8.506], [4.557, 2.524, 7.309], [8.149, 4.062, 5.699], [8.451, 0.153, 7.572], [8.473, 1.536, 8.441], [9.39, 8.908, 9.806], [4.033, 10.312, 9.844], [7.405, 5.312, 7.852], [1.401, 8.461, 9.382], [3.285, 7.091, 8.072], [7.002, 2.208, 8.51], [9.685, 7.836, 5.656], [5.144, 0.232, 14.783], [10.373, 3.808, 11.869], [7.873, 6.423, 10.151], [5.21, 2.541, 11.332], [10.21, 2.59, 12.881], [10.12, 1.013, 13.173], [3.61, 2.375, 11.068], [8.774, 0.985, 9.931], [1.146, 0.562, 13.484], [4.376, 4.826, 8.431], [1.317, 6.156, 11.405], [6.516, 4.702, 11.798], [2.884, 3.086, 12.343], [1.654, 3.953, 9.587], [0.984, 4.418, 8.187], [3.273, 0.783, 10.887], [4.384, 8.991, 10.722], [9.368, 2.627, 7.681], [3.602, 5.681, 13.324], [7.318, 6.586, 5.526], [1.026, 5.926, 5.93], [5.529, 4.662, 6.071], [0.711, 5.951, 22.109], [4.008, 5.93, 24.602], [6.495, 0.683, 26.361], [4.008, 9.429, 24.603], [6.976, 2.153, 22.344], [6.537, 5.93, 24.404], [1.29, 5.926, 24.425], [8.187, 7.711, 19.06], [6.494, 4.181, 26.358], [3.695, 0.676, 26.422], [5.428, 0.786, 22.778], [8.935, 7.678, 26.424], [1.249, 4.176, 26.381], [6.495, 7.686, 26.354], [9.264, 2.423, 24.609], [1.782, -0.059, 19.226], [6.073, 9.41, 22.244], [4.595, 5.764, 21.858], [7.78, 8.082, 22.455], [10.285, 9.768, 17.385], [0.655, 5.082, 20.08], [6.537, 9.437, 24.4], [2.546, 5.927, 26.004], [2.613, 5.474, 21.58], [0.929, 7.94, 16.86], [9.488, 5.97, 19.294], [10.382, 0.674, 24.904], [8.743, 9.901, 15.966], [7.788, 9.428, 25.989], [1.421, 2.559, 20.955], [1.291, 9.428, 24.423], [4.421, -0.157, 18.22], [10.351, 0.585, 22.796], [2.546, 2.425, 26.004], [7.645, 0.171, 19.074], [10.379, 4.174, 24.907], [6.2, 8.978, 20.263], [7.787, 5.927, 25.991], [2.546, 9.427, 26.005], [9.264, 9.426, 24.607], [10.596, 7.778, 22.763], [4.456, 4.716, 19.95], [6.539, 2.426, 24.401], [8.051, 2.053, 18.99], [7.913, 3.936, 22.69], [10.082, 1.583, 18.8], [7.787, 2.424, 25.99], [3.695, 7.677, 26.42], [5.126, 4.179, 24.885], [10.386, 2.425, 22.062], [7.684, 5.879, 22.488], [1.292, 2.421, 24.422], [4.01, 2.428, 24.605], [9.341, 9.37, 22.268], [2.436, 3.961, 20.014], [2.895, 3.796, 15.276], [5.125, 7.681, 24.883], [5.127, 0.679, 24.884], [5.067, 7.598, 22.698], [1.25, 7.678, 26.381], [8.933, 4.174, 26.422], [9.31, 5.301, 17.309], [10.38, 7.677, 24.906], [8.785, 2.179, 20.919], [4.88, 9.37, 15.664], [5.151, 4.197, 22.784], [1.251, 0.679, 26.381], [8.937, 0.674, 26.423], [6.144, 3.376, 18.123], [9.265, 5.926, 24.612], [3.694, 4.178, 26.419], [6.444, 5.781, 20.953], [5.137, 3.582, 13.724], [3.461, 0.474, 19.618], [4.046, 7.724, 11.853], [7.628, 2.159, 15.146], [3.96, -0.313, 20.934], [7.612, 3.676, 15.544], [9.285, 6.159, 21.303], [6.186, 4.13, 19.573], [10.186, 5.07, 15.919], [1.787, 9.261, 15.386], [9.94, 9.706, 20.325], [0.096, -0.003, 18.977], [10.422, 7.788, 13.147], [9.112, 0.844, 14.441], [5.625, 7.854, 12.685], [2.937, 8.105, 17.412], [2.439, 10.1, 14.115], [7.313, 2.395, 13.2], [9.35, 5.642, 14.537], [2.056, 1.529, 16.736], [7.081, 8.923, 18.806], [6.342, 2.611, 20.445], [3.653, 0.825, 14.528], [7.275, 9.327, 16.997], [2.1, 3.906, 18.029], [1.055, 6.066, 16.05], [2.279, 7.335, 11.901], [5.548, 7.892, 18.056], [6.042, 1.371, 15.47], [9.672, 8.074, 15.63], [0.221, 3.393, 15.886], [9.138, 7.37, 13.952], [10.571, 4.264, 22.833], [3.514, 4.114, 13.682], [3.606, 2.124, 19.732], [0.297, 7.314, 18.553], [8.323, 1.436, 16.69], [7.864, 8.846, 14.056], [10.495, 6.706, 10.643], [1.868, 3.094, 16.544], [8.012, 4.366, 19.39], [4.429, 8.876, 17.306]]}, "notes_on_the_results": {"note": "This is one small cell. Its step scatters from cell to cell by 0.6 to 1.2 V, depending on the layer, so only the mean of many is a prediction. A state's shares are as the DFT code divides it among the atoms, and another division would give other shares. In 27 of the 111 cells in the mean, cutting 3 bonds or fewer would part the two films. The other 84 have a mean shift of −0.61 ± 0.08 V."}, "run_times": ["melt and quench of 2 cells with the learned potential PET-MAD, 64 runs (186 atoms): 2,496 to 8,073 s each on 4 vCPUs (AMD EPYC, Intel Xeon).", "r²SCAN relaxation, 127 runs (186 atoms): 136 to 1,476 s each on 16 vCPUs (AMD EPYC, Intel Xeon).", "HSE06 single point, 4 runs (186 atoms): 783 to 1,793 s each on 16 vCPUs (AMD EPYC, Intel Xeon)."]}